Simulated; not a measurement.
{"formula": "NaInGe2Cl8", "space_group": "P-1", "property": "effective masses", "method": {"name": "r²SCAN+rVV10 without spin–orbit coupling or phonons, as the bare bands' conductivity masses, averaged over each edge's carriers at 300 K", "program": "The DFT code and BoltzTraP2 26.3.1", "known_error": "In our tests against HSE06 with spin–orbit coupling, r²SCAN's mean masses were 8% off for the electrons of 12 semiconductors and 13% off for the holes of nine, which were mostly too light."}, "notes": ["A carrier's mass is the harmonic mean over directions.", "The distance to the next band is the least at one k-point, among the states within 0.1 eV of the edge.", "Coordinates of k are in the reciprocal axes of the conventional cell.", "The remaining notes are on the crystal's structure and ground state.", "The gap of a halide in r²SCAN+rVV10 is typically 25 to 35% too narrow, by our tests."], "values": {"electron_mass_mₑ": 2.5, "electron_masses_by_direction_mₑ": {"at 13° from [110]": 1.1, "at 5° from [1−10]": 4.1, "at 2° from the normal to the ab plane": 12}, "electron_mass_within_layers_mₑ": 2.7, "electron_density_of_states_mass_mₑ": 5.0, "effective_density_of_conduction_states_at_300_K_per_cm3": 2.8e+20, "conduction_bottom_at": "zone-boundary point k = (0.5, 0, 0)", "distance_to_the_next_conduction_band_eV": 1.04, "hole_mass_mₑ": 2.1, "hole_masses_by_direction_mₑ": {"at 21° from [01−1]": 1.1, "at 18° from the normal to the bc plane": 2.8, "at 13° from [011]": 6.4}, "hole_mass_within_layers_mₑ": 2.6, "hole_density_of_states_mass_mₑ": 3.7, "effective_density_of_valence_states_at_300_K_per_cm3": 1.8e+20, "valence_top_at": "near k = (0.26, 0.27, −0.47)", "distance_to_the_next_valence_band_eV": 0.07}, "structure": {"cell": {"a": 5.904, "b": 6.812, "c": 7.87, "alpha": 92.45, "beta": 93.87, "gamma": 92.82}, "sites": [["Na", "1a", 0, 0, 0], ["In", "1b", 0, 0, 0.5], ["Ge", "2i", 0.4806, 0.5741, 0.2529], ["Cl", "2i", 0.2142, 0.1733, 0.2908], ["Cl", "2i", 0.2156, 0.6866, 0.4567], ["Cl", "2i", 0.259, 0.6528, 0.018], ["Cl", "2i", 0.2936, 0.1079, 0.7522]], "relaxed_in": "r²SCAN+rVV10", "starting_structure": "a calculated one from the Alexandria database"}, "ground_state": {"method": "r²SCAN+rVV10", "program": "dft", "energy_above_hull_meV_per_atom": 40, "magnetic_order": "none"}, "run_times": {"this_property": ["r²SCAN+rVV10 single point with band energies, 5 runs (12 atoms, 32 k-points): from 14 s (bands at 266 k-points) to 20 s (bands at 85 k-points) on 16 vCPUs (Intel Xeon), summing to 83 s.", "r²SCAN+rVV10 single point with band energies (12 atoms, 32 k-points, bands at 1 k-point): 5 s on 4 vCPUs (AMD EPYC).", "BoltzTraP2, band interpolation and Boltzmann transport (12 atoms, 3 bands, 593 irreducible k-points): 5 s on 4 vCPUs (Intel Xeon).", "Together these used 23 vCPU-minutes."]}}